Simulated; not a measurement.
{"formula": "AgF", "space_group": "Fm-3m", "property": "a first look at the phonon spectrum and its stability", "method": {"name": "harmonic phonons in a learned potential, starting from the crystal as relaxed in r²SCAN", "program": "the learned potential PET-OMat", "settings": {"potential": "PET-OMat"}, "run_in": "PET-OMat", "by_quantity": ["standard entropy: PET-OMat, harmonic, on a structure that the potential relaxed and DFT didn't, at 298 K", "heat capacity: PET-OMat, harmonic, at constant volume, on a structure that the potential relaxed and DFT didn't, at 298 K", "highest phonon at Γ without LO–TO splitting: PET-OMat, harmonic, on a structure that the potential relaxed and DFT didn't"], "in_general": "The potential, and not DFT, relaxes the crystal. Force constants come from moving each atom in a supercell. A potential has no electric fields or spins, so the LO–TO splitting is missing. In PET-MAD, 14 of 217 non-magnetic crystals known at room temperature have imaginary modes, and nine in ten of the stable ones' entropies lie within 8% of measured ones (CRC Handbook; Robie and Hemingway, 1995). The potential gives the forces, and no DFT is run. Our own scripts relax the crystal, and find the force constants and frequencies at the calculated wavevectors. phonopy interpolates, and the scripts sum over its modes."}, "notes": ["Dispersion: every mode's frequency in cm⁻¹ along three lines from Γ, in the reciprocal axes of the conventional cell, up to the wave that doubles the primitive cell. A point with * is interpolated."], "structure": {"cell": {"a": 4.921}, "sites": [["Ag", "4a", 0, 0, 0], ["F", "4b", 0.5, 0.5, 0.5]], "relaxed_in": "r²SCAN", "starting_structure": "a measured one from the Crystallography Open Database"}, "values": {"has_no_imaginary_phonon_by_a_learned_potential": true, "lowest_optical_phonon_at_Γ_(negative_if_imaginary)_by_a_learned_potential_in_cm⁻¹": 165, "highest_phonon_at_Γ_without_the_LO_shift_by_a_learned_potential_in_cm⁻¹": 165, "lowest_phonon_among_the_waves_that_double_the_cell_(negative_if_imaginary)_by_a_learned_potential_in_cm⁻¹": 24, "most_imaginary_phonon_(negative_or_0_if_there_is_none)_by_a_learned_potential_in_cm⁻¹": 0, "top_of_the_phonon_spectrum_by_a_learned_potential_in_cm⁻¹": 250, "mean_phonon_frequency_by_a_learned_potential_in_cm⁻¹": 110, "ratio_of_the_lowest_phonon_gap's_upper_edge_to_its_lower_(1_if_there_is_no_gap)_by_a_learned_potential": 1, "zero-point_energy_by_a_learned_potential_in_meV_per_atom": 20.4, "vibrational_entropy_at_298_K_by_a_learned_potential_in_J/(K·mol_of_atoms)": 48.5, "harmonic_heat_capacity_at_298_K_by_a_learned_potential_in_J/(K·mol_of_atoms)": 24.1}, "notes_on_the_results": {"notes": ["Harmonic phonons in the learned potential PET-OMat, which learned PBE, from moving each atom in a supercell at least 17 Å across. The potential itself relaxed the crystal, to 15.81 Å³ per atom, and every value here is for that structure, which DFT didn't relax.", "Stability: no mode is imaginary at the wavevectors that were calculated. Between them the interpolation dips to 4i cm⁻¹ in a few modes, which is probably its own error.", "At Γ the optical modes are at 165 (×3) cm⁻¹. The whole spectrum's top is 250 cm⁻¹.", "On the zone's boundary, where a wave doubles the cell, the lowest mode at each point is 24 cm⁻¹ at X and 65 cm⁻¹ at L. The softest has 85% of its kinetic energy on Ag and 15% on F, and moves the atoms mostly across the wavevector.", "The spectrum has no gap wider than 6 cm⁻¹.", "The mean frequency is 110 cm⁻¹. By element it is 65 for Ag and 155 for F. At 298 K the root-mean-square displacement along one axis is 0.303 Å for Ag and 0.340 Å for F. No displacement here counts as a value, and each may be far off, since they rest on the longest waves, which the interpolation makes too soft.", "The zero-point energy is 20.4 meV per atom, and the vibrational free energy, with it, is −70 meV per atom at 298 K, −252 at 600 K and −553 at 1000 K. At 298 K the entropy is 48.5 and the heat capacity at constant volume 24.1 J/(K·mol of atoms), which is 97% of 3R. These leave out anharmonicity, thermal expansion and any part of the electrons or spins.", "Along (ζ, 0, 0), ζ = 0: 0 (×3), 165 (×3); ζ = 1/4*: 15 (×2), 51, 170 (×2), 201; ζ = 1/2: 14 (×2), 89, 173 (×2), 204; ζ = 3/4*: 21 (×2), 70, 179 (×2), 200; ζ = 1: 24 (×2), 29, 182 (×2), 206.", "Along (ζ, ζ, 0), ζ = 0: as above; ζ = 1/4: 9, 29, 66, 130, 170, 237; ζ = 1/2: 18, 56, 79, 98, 183, 218; ζ = 3/4: 20, 26, 72, 148, 195, 199; ζ = 1: 24 (×2), 29, 182 (×2), 206.", "Along (ζ, ζ, ζ), ζ = 0: as above; ζ = 1/8*: 16 (×2), 41, 158 (×2), 214; ζ = 1/4*: 29 (×2), 75, 134 (×2), 249; ζ = 3/8*: 44 (×2), 100 (×2), 103, 242; ζ = 1/2: 65 (×2), 69 (×2), 110, 241."], "on_the_method": {"caveats": ["Stability: no mode is imaginary at the wavevectors that were calculated. Between them the interpolation dips to 4i cm⁻¹ in a few modes, which is probably its own error."]}}, "run_times": {"this_calculation": ["The learned potential PET-OMat, relaxation, and finite-displacement phonons in a supercell (256 atoms, 12 displacements): 19 s on 4 vCPUs (AMD EPYC).", "phonopy, phonon spectrum and thermal properties from given force constants (2 atoms): 3 s on 4 vCPUs (AMD EPYC).", "phonopy, phonon dispersion from given force constants (2 atoms): 3 s on 4 vCPUs (AMD EPYC).", "Together these used 1.7 vCPU-minutes."]}}